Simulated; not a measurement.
{"film": "amorphous In–Ga–Zn oxide (In:Ga:Zn = 1:3:6)", "defect": "one H in an oxygen vacancy", "series": "Single H atoms in oxygen vacancies in amorphous In–Ga–Zn oxide (In:Ga:Zn = 1:3:6), from site to site", "method": "Plane-wave PAW DFT in our DFT code, at the one k-point (¼, ¼, ¼) and at the film's own fixed lattice. r²SCAN found the structures, with the middle of a smooth cutoff at 330 eV in the searches and then at 540 eV. HSE06, DD-PBE0 and HISS are single points at those structures, at 510 eV. DD-PBE0 has 1/ε∞ = 0.288 of exact exchange, by the film's calculated ε∞, and HISS is a double range-separated hybrid. An even number of electrons was relaxed without spin, and then tested for a lower magnetic state in r²SCAN, but in the hybrids only at saddles with a narrow gap. \"HSE06, relaxed\" is no single point, but has each structure converged again in HSE06. At each charge DFT relaxed starting structures about the site, and for a full shell that stayed there a learned potential proposed more. The lowest form at the site was taken, which needn't be the lowest in the cell. Where hops were searched, it then settled, step by step, into any lower minimum that it reaches with its electrons kept, either over less than 0.2 eV or, if that minimum is no hop away, by a way no higher than its lowest hop. Values are for the settled form unless they say otherwise. Only forms with the H on metal were searched, and a hydroxyl beside trapped electrons may lie lower. Further electrons count as the defect's if a metal within 4.2 Å of the H has a good share of them, so their trap may be a new bond beside it. Some starts at −1 moved metals or an O by 1 to 3 Å to make room for one, and how fast such a form arises is unknown. The learned potential followed up only the first round of those starts, and only where that gave a new or lower form. A formation energy has the Fermi level at the conduction edge, counts O from ½O₂ and H from ½H₂ at rest, and has Kumagai and Oba's correction for a charge's images. A level (q/q′) is the Fermi level at which those charges tie. Levels are counted from the same method's conduction edge in the perfect cell, with its atoms at rest, so a negative one is in the gap and a positive one in the band. That edge is at Γ, from a 2×2×2 mesh. Electrons that spread over more than a quarter of the atoms are the band's, and give no value. Atoms' shares and charges, lengths and harmonic wavenumbers are r²SCAN's. A free energy adds the ideal gas and three modes for each atom that comes or goes, and no other change in the film's vibrations or edges. To see whether the glass itself had relaxed, each full shell's form was undone, with any missing O put back in the best of up to 25 holes. A form one hop away wasn't, and may include such a gain. It's the end of one of the lowest few hops, and others may end lower. In, Ga and Zn count as bonded to O within 2.65, 2.35 and 2.5 Å, and to H within 2.45, 2.2 and 2.25. A bond to O is broken or made if it passes that by 0.15 Å on both sides. Coordinates are in Å from the O, the vacant site, the H or the middle of two H.", "film's_making": "The film is modelled by 8 cubic, periodic and stoichiometric cells of 154 atoms, with no surface and no hydrogen of their own. A learned potential cooled each from a melt, at 10 K/ps from 1,900 to 700 K, at no pressure. r²SCAN relaxed the cells to zero pressure, though a cube keeps a shear stress of about 1 GPa, and aged them: it put a vacancy (neutral, and +2) or a proton at each O, or a hydride beside each metal atom, relaxed, undid that and relaxed again, and kept any form that was over 0.04 eV lower with no O–O or metal–metal bond. A wider search can still find lower ones. A sputtered or ALD film isn't made so, and its structure may differ.", "known_errors": "At 34 sites r²SCAN's search was repeated with twice the effort and another seed. Of their 60 forms, 49 kept their energy within 0.05 eV. Seven came out lower, by up to 0.4 eV (about 30% of r²SCAN's gap), and four higher, by up to 0.75. Forms in five compositions were relaxed again in cells eight times as large, in r²SCAN at the lower cutoff and with no new search. Some bare vacancies then gave their electrons to the band, and fell by 0.4 to 1.5 eV (30% of r²SCAN's gap or more), so the small cell can hold forms that a film wouldn't. They were all three neutral ones whose filled level lay within 0.3 eV of the conduction edge, three of 13 from there to 0.7, and seven of nine at +1 within 0.6, but none of 13 deeper forms. With electrons kept at the defect, 39 levels moved by 0.05 eV (root mean square; 4% of that gap), and 81 formation energies by 0.06, but 20 others, in which more than five atoms move over 0.5 Å, by 0.18 (15%). At the same structures, 16 r²SCAN levels differed in VASP by 0.04 eV, and 40 formation energies by 0.07 (root mean squares; 3 and 5% of the gap). From each method's conduction edge, 29 levels lay on average 0.57 eV higher in r²SCAN than in the RPA with G₀W₀'s edge, and 0.40 higher in HSE06 (19 and 14% of G₀W₀'s gap). DD-PBE0's and HISS's differed from the RPA's by 2 and 5% of it (root mean squares), though their gaps are 17% wider. Those tests were made before starts that rearrange the film were added at −1. With about twice the starts, that form's energy then stayed within 0.05 eV at 11 of 16 sites, fell at two, by up to 0.7 eV (about half of r²SCAN's gap), and rose at three, by up to 0.5. In cells eight times as large, 20 forms with two electrons trapped beside one H were relaxed again too. Five of the nine whose filled level lay over r²SCAN's conduction edge or within 0.3 eV of it gave them to the band, but none of 11 deeper ones. With their electrons kept, their levels moved by 0.05 eV (root mean square; 3% of r²SCAN's gap). ", "lab_check": "We found no measured thermodynamic level or formation energy of this defect in an amorphous film, so those and their trends with composition are unchecked. In crystalline ZnO, r²SCAN makes H on an O site a shallow donor, as is observed. Five of hydrogen's harmonic wavenumbers in crystalline ZnO and In₂O₃ were 5.3% from measured ones in r²SCAN (root mean square, with the stretches' anharmonicity taken out), which just misses our bar of 5%. This defect's two were 8% low and 5% high. HSE06's gap of amorphous InGaZnO₄ is 21% under measured ones, and DD-PBE0's and HISS's are 8 to 9% over.", "cell": {"atoms": "In7 Ga21 Zn42 O84", "side_Å": 12.36, "film's_density_g/cm³": 5.44}, "site": "cell 5, site 106 (GaZn3), an O that was chosen at random, apart from its cell's others", "that_O_in_the_perfect_film": {"its_metals_(and_how_many_O_each_has)": "Ga at 1.83 Å (4 O), Zn at 1.94 Å (4 O), Zn at 1.94 Å (4 O), Zn at 2.40 Å (5 O)", "Bader_charge_e": -1.3, "electron's_potential_energy_over_the_mean_at_O_eV": -0.02, "atoms_within_3.5_Å_xyz": "O 0.00 0.00 0.00; Ga -1.33 0.82 -0.96; Zn 0.42 0.55 1.81; Zn -0.03 -1.94 -0.06; Zn 1.37 1.81 -0.80; O 2.16 1.28 1.05; O -0.17 1.73 -2.18; O 0.04 -2.19 1.86; O -2.25 1.87 0.24; O -2.51 -0.28 -1.82; O -1.23 -2.58 -1.55; O 2.93 -0.83 -1.33; O -0.12 2.29 2.63"}, "cell's_gap_eV": {"r²SCAN": 1.35, "HSE06": 2.53, "DD-PBE0": 3.6, "HISS": 3.42, "HSE06, relaxed": 2.58}, "calculated_static_permittivity_in_the_correction": 11.7, "charges": [{"charge": "+1", "starting_structures": "28", "hydrogen_is": "H on metal", "hydrogen": [{"nearest_O_Å": 2.658, "its_metals": "Ga at 1.62 Å (3 O), Zn at 1.77 Å (3 O)", "Bader_charge_e": -0.45}], "from_the_chosen_site_Å": 0.69, "film's_change": {"furthest_move": "O by 1.27 Å", "move_over_0.5_Å": "3 O and 1 Zn", "bonds_broken": "1 Ga–O and 1 Zn–O", "bonds_made": "2 Zn–O"}, "atoms_within_3.5_Å_xyz": "H 0.00 0.00 0.00; Ga -1.16 0.96 -0.59; Zn -0.26 -1.68 0.50; Zn 0.39 0.77 2.48; O -0.12 -1.22 2.36; O -0.15 2.10 -1.70; Zn 1.31 2.35 -0.35; O 1.84 1.52 1.42; O -1.89 1.99 0.73; O -2.49 0.01 -1.40; O -1.43 -2.33 -0.96; O 2.83 -0.44 -0.82; O 1.08 -2.90 -0.29; O 0.08 -0.68 -3.29", "H's_wavenumbers_cm⁻¹": [1748, 976, 618], "formation_energy_eV": {"r²SCAN": 3.18, "HSE06": 3.29, "DD-PBE0": 3.78, "HISS": 3.89, "HSE06, relaxed": 3.31}, "of_which_the_images'_correction_in_r²SCAN_eV": 0.11, "to_add_for_a_free_energy_eV": {"for its O, against 0.2 bar of O₂": {"100 °C": -0.39}, "for its H, against 0.05 bar of H₂": {"100 °C": 0.32}, "note": "Those two gases can't be in equilibrium together. In H₂, water sets a far lower potential for O, which wasn't calculated."}}, {"charge": "0", "starting_structures": "9, of which 5 gave electrons to the conduction band", "hydrogen_is": "H on metal", "hydrogen": [{"nearest_O_Å": 2.377, "its_metals": "Ga at 1.58 Å (3 O), Zn at 2.01 Å (3 O), Zn at 2.13 Å (4 O)", "Bader_charge_e": -0.46}], "trapped_electrons": {"of_the_highest_filled_level": "Ga with 3 O has 27% (and gains 0.51 e), Zn with 3 O has 13% (and gains 0.19 e)", "closest_of_those_metals": "Ga–Zn at 2.68 Å, against 3.05 in the perfect film"}, "from_the_chosen_site_Å": 0.37, "film's_change": {"furthest_move": "O by 1.58 Å", "move_over_0.5_Å": "1 O and 1 Zn", "bonds_broken": "1 Ga–O and 3 Zn–O", "bonds_made": "1 In–O and 1 Zn–O"}, "trapped_electrons'_Kohn–Sham_level_eV": {"r²SCAN": -0.38, "HSE06": -1.09, "DD-PBE0": -2.07, "HISS": -1.75, "HSE06, relaxed": -1.09}, "formation_energy_eV": {"r²SCAN": 4.84, "HSE06": 4.81, "DD-PBE0": 4.86, "HISS": 5.04, "HSE06, relaxed": 4.8}}, {"charge": "−1", "starting_structures": "66, of which 36 gave electrons to the conduction band, 4 trapped their charge elsewhere in the film and 3 went to another place or bonding", "hydrogen_is": "H on metal", "hydrogen": [{"nearest_O_Å": 2.551, "its_metals": "Zn at 1.73 Å (3 O), In at 1.88 Å (5 O)", "Bader_charge_e": -0.46}], "trapped_electrons": {"of_the_highest_filled_level": "Ga with 3 O has 17% (and gains 0.76 e), Zn with 3 O has 9% (and gains 0.28 e), Zn with 3 O has 8% (and gains 0.29 e)", "closest_of_those_metals": "Ga–Zn at 2.66 Å, against 3.29 in the perfect film"}, "from_the_chosen_site_Å": 2.33, "film's_change": {"furthest_move": "Zn by 0.80 Å", "move_over_0.5_Å": "1 Zn", "bonds_broken": "2 Zn–O"}, "atoms_within_3.5_Å_xyz": "H 0.00 0.00 0.00; Zn -1.53 -0.32 -0.74; In 1.58 0.98 -0.26; Zn -1.44 1.89 0.74; O -2.12 -1.04 0.98; O -0.43 -1.98 -1.75; O 0.29 2.66 0.05; O 1.30 0.53 -2.34; O 2.78 -0.77 0.12; O 2.00 1.04 1.94; O 0.48 -1.50 2.56; Zn 0.49 0.40 3.01; Ga 0.97 -1.23 -2.66; Zn 1.98 -2.07 1.42; O -1.31 1.17 2.70; Zn -1.11 -2.51 1.79", "H's_wavenumbers_cm⁻¹": [1576, 782, 652], "trapped_electrons'_Kohn–Sham_level_eV": {"r²SCAN": -0.69, "HSE06": -1.47, "DD-PBE0": -2.45, "HISS": -2.11, "HSE06, relaxed": -1.44}, "formation_energy_eV": {"r²SCAN": 4.67, "HSE06": 4.26, "DD-PBE0": 3.85, "HISS": 4.12, "HSE06, relaxed": 4.23}, "of_which_the_images'_correction_in_r²SCAN_eV": 0.09, "to_add_for_a_free_energy_eV": {"for its O, against 0.2 bar of O₂": {"100 °C": -0.39}, "for its H, against 0.05 bar of H₂": {"100 °C": 0.3}, "note": "Those two gases can't be in equilibrium together. In H₂, water sets a far lower potential for O, which wasn't calculated."}}], "level_(+1/−1)_from_the_conduction_edge_eV": {"r²SCAN": 0.75, "HSE06": 0.49, "DD-PBE0": 0.04, "HISS": 0.11, "HSE06, relaxed": 0.46}, "stable_charge_at_the_conduction_edge,_before_any_hop": {"r²SCAN": "+1", "HSE06": "+1", "DD-PBE0": "+1", "HISS": "+1", "HSE06, relaxed": "+1"}, "those_methods_agree_on_it": true, "formation_energy_of_this_site's_vacancy_with_no_H,_before_any_settling_elsewhere,_by_charge_eV": {"+2": {"r²SCAN": 3.72, "HSE06": 4.01, "DD-PBE0": 4.95, "HISS": 5.0, "HSE06, relaxed": 4.05}, "0": {"r²SCAN": 3.63, "HSE06": 3.46, "DD-PBE0": 3.55, "HISS": 3.87, "HSE06, relaxed": 3.46}}, "energy_of_filling_it_from_H₂,_for_each_H,_with_electrons_at_the_conduction_edge_eV": {"from charge 0 to +1": {"r²SCAN": -0.46, "HSE06": -0.17, "DD-PBE0": 0.23, "HISS": 0.02, "HSE06, relaxed": -0.15}, "from charge +2 to +1": {"r²SCAN": -0.54, "HSE06": -0.72, "DD-PBE0": -1.18, "HISS": -1.11, "HSE06, relaxed": -0.74}}, "notes": ["At charge 0, in r²SCAN, the highest filled level lies over the conduction edge or within 0.6 eV of it, so in a larger cell the band may take its electrons.", "At charge −1, a start in which the vacancy or its H went to another place or bonding lay 0.3 eV lower in the search."], "note_on_the_runs": "A run of rough relaxations has up to four, with the time of all and the steps of the longest.", "run_times": ["rough r²SCAN relaxations of a search, in our DFT code, 19 runs (154 atoms): 71 to 671 s each on 8 vCPUs (AMD EPYC).", "relaxations with a learned potential, and not DFT, 2 runs (154 atoms): 5 to 6 s each on one shared H100.", "rough r²SCAN relaxations of a search, in our DFT code, 32 runs (154 atoms): 81 to 2,214 s each on 4 vCPUs (AMD EPYC, Intel Xeon).", "r²SCAN relaxation and single point, in our DFT code, 4 runs (154 atoms): 237 to 1,010 s each on 8 vCPUs (AMD EPYC, Intel Xeon).", "single points in HSE06, DD-PBE0, HISS, with the search for lower states, in our DFT code, 2 runs (154 atoms): 35 to 50 s each on one H200.", "HSE06 relaxation and single point, in our DFT code, 2 runs (154 atoms): 18 to 19 s each on one H200.", "r²SCAN force constants by finite differences, in our DFT code, 3 runs (154 atoms): 205 to 450 s each on 8 vCPUs (AMD EPYC, Intel Xeon).", "single points in HSE06, DD-PBE0, HISS, with the search for lower states, in our DFT code, 2 runs (154 atoms): 61 to 180 s each on one H100.", "HSE06 relaxation and single point, in our DFT code, 2 runs (154 atoms): 28 to 65 s each on one H100.", "the molecule O₂ in each method, in our DFT code (2 atoms): 270 s on 8 vCPUs (AMD EPYC).", "the molecule H₂ in each method, in our DFT code (2 atoms): 46 s on one H200.", "r²SCAN relaxation and single point, in our DFT code (154 atoms): 11 s on one H200.", "single points in r²SCAN, HSE06, DD-PBE0, HISS, with the search for lower states, in our DFT code (154 atoms): 94 s on one H200.", "single points in HSE06, with the search for lower states, in our DFT code (154 atoms): 34 s on one H200."]}